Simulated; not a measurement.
{"formula": "MoF3", "space_group": "Pm-3m", "property": "infrared spectrum", "method": {"name": "r²SCAN+U (U = 2.7 eV on Mo), from the harmonic vibrations at Γ and the Born charges, with those charges from Berry phases, and with the electronic permittivity in HSE06", "program": "dft", "known_error": "In our tests of r²SCAN on 200 measured infrared and Raman lines of 41 crystals, half of the frequencies were within 1.6% and nine in ten within 7%, soft ones worst, but no intensity was compared with a measurement; none of those tests was on a magnet."}, "notes": ["In our tests HSE06's electronic permittivity was 5% below the measured one in MnO, and 7 to 25% below PBEsol+U's in four oxides.", "By symmetry, the optical modes are 2T1u, seen in infrared spectra alone; and T2u, seen in neither.", "Only a few kinds of bond are examined in naming a mode's motion, so it may also stretch others.", "The lines are at their harmonic, transverse frequencies. Stability away from Γ wasn't calculated. Intensities are areas, averaged over directions and for a mole of the formula as it's written. A relative one has the largest as 100, and is null where symmetry forbids the line. Only the main shares of the kinetic energy are given.", "The remaining notes are on the crystal's structure and ground state.", "A real form can lie above another if it is made at high pressure or temperature. DFT can also misrank two forms, as r²SCAN puts rutile above anatase, and hcp Co above bcc.", "The gap in r²SCAN+U may be too narrow, but a U on Mo or W can also open a gap in a crystal that is really a metal.", "r²SCAN+U can choose the wrong magnetic order, or give one to a crystal that really has none."], "values": {"infrared_active_lines": 2, "strongest_line_cm-1": 509, "its_intensity_km_per_mol": 1632, "total_intensity_km_per_mol": 1720, "highest_polar_longitudinal_frequency_cm-1": 652, "lines": [{"frequency_cm-1": 175, "symmetry": "T2u", "relative_intensity": null, "raman_active": false, "kinetic_energy": "F 100%"}, {"frequency_cm-1": 212, "symmetry": "T1u", "relative_intensity": 5, "raman_active": false, "kinetic_energy": "F 79%, Mo 21%"}, {"frequency_cm-1": 509, "symmetry": "T1u", "relative_intensity": 100, "raman_active": false, "kinetic_energy": "F 84%, Mo 16%", "motion": "stretches Mo–F"}]}, "structure": {"cell": {"a": 4.11}, "sites": [["Mo", "1a", 0, 0, 0], ["F", "3d", 0.5, 0, 0]], "relaxed_in": "r²SCAN+U (U = 2.7 eV on Mo)", "starting_structure": "a calculated one from the Materials Project"}, "ground_state": {"method": "r²SCAN+U", "program": "dft", "energy_above_hull_meV_per_atom": 28, "magnetic_order": "antiferromagnetic"}, "notes_on_the_results": {"notes": ["The Born charges, as means over directions and each element's atoms, are 3.74 for Mo and −1.25 for F. A line's dipole needn't follow from the mean Born charges, since their principal values run from −2.83 to −0.46 for F. A flat surface's strongest phonon polariton, at which the permittivity is −1, lies at 614 cm⁻¹.", "The remaining notes are on the crystal's structure and ground state.", "The crystal lies 28 meV per atom above another structure of this formula, a measured one (COD 4124659) in space group R-3c."]}, "run_times": {"this_property": ["r²SCAN+U finite-difference Γ-point phonons with their ground state (8 atoms, 4×4×4 k-mesh, spin-polarised): 29 s on 16 vCPUs (AMD EPYC).", "r²SCAN+U single point with Berry-phase polarisation, 4 runs (8 atoms, 4×4×4 k-mesh, spin-polarised): 13 to 33 s each on 4 vCPUs (AMD EPYC), summing to 84 s.", "HSE06 single point (8 atoms, 16 k-points, spin-polarised): 9 s on 16 vCPUs (AMD EPYC).", "HSE06 DFPT permittivity and Born charges with their ground state (8 atoms, 16 k-points, 32-point k-mesh for the field's response in a reduced basis, 256-point k-mesh for the sum of the electric susceptibility, 2×2×2 k-mesh for the exact exchange in that response, spin-polarised): 5.8 min on 16 vCPUs (AMD EPYC).", "Together these used 1.8 vCPU-hours."]}}